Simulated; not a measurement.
{"formula": "CaZnSiO4·H2O", "space_group": "Cc", "property": "Pockels effect", "method": {"name": "r²SCAN perturbation theory for χ⁽²⁾, the Raman tensors, the Born charges and the vibrations at Γ, in a clamped cell at 0 K and at low optical frequency", "program": "The DFT code, with our own scripts for combining those by Veithen, Gonze and Ghosez's formula", "known_error": "In our tests on ten bulk crystals with gaps over 1.5 eV in r²SCAN, a main entry was typically 16% from the measured one and 0.6 to 1.3 times it, but three or four times off against films of AlN and GaN, and other entries were rougher."}, "notes": ["r is in Voigt's notation, with x along a, y along b and z normal to both. Symmetry gives the entries that aren't listed, and all change sign in the inverted crystal.", "Each largest value is over all polarisations of the light and directions of the field. The field's sense, which isn't given, is the one that makes r positive, and its parts' signs follow that.", "A field E changes the refractive index n by −n³rE/2.", "The groups that contain hydrogen are held in one orientation here. In a real crystal such groups often turn or are disordered, which can average their share of the effect away.", "The electrons' and the ions' parts are given for the six largest entries only.", "r²SCAN can make the gap of an oxide of Zn far too narrow and the electrons' response too large, as in our tests it made ZnO's d₃₃ three times what Zu et al. (arXiv:2304.14532) measured.", "The remaining notes are on the crystal's structure and ground state.", "The gap in r²SCAN is typically 20 to 30% too narrow, by our tests."], "values": {"largest_r_pm_per_V": 1.42, "largest_n3r_pm_per_V": 6.83, "largest_n3r_over_the_permittivity_along_the_field_pm_per_V": 0.93, "of_the_largest_r": {"light_polarised": "at θ = 59° from z and φ = 0° from x", "field": "at θ = 73° from z and φ = 0° from x", "electrons_part_pm_per_V": 0.28, "ions_part_pm_per_V": 1.14, "clamped_permittivity_along_the_field": 7.35, "vibrations_that_give_most": [{"frequency_cm-1": 244, "part_pm_per_V": 0.29, "kinetic_energy": "54% on O and 33% on Ca"}]}, "r_pm_per_V": {"r23": 1.04, "r51": -0.82, "r11": -0.78, "r13": -0.7, "r42": 0.64, "r62": -0.46, "r33": 0.31, "r21": -0.29, "r31": -0.22, "r53": 0.02}, "electrons_parts_pm_per_V": {"r23": 0.38, "r51": -0.25, "r11": -0.03, "r13": -0.25, "r42": 0.38, "r62": -0.08}, "ions_parts_pm_per_V": {"r23": 0.67, "r51": -0.58, "r11": -0.76, "r13": -0.45, "r42": 0.27, "r62": -0.38}, "refractive_indices_for_light_polarised": {"at θ = 86° from z and φ = 0° from x": 1.687, "at θ = 4° from z and φ = 180° from x": 1.691, "along b": 1.692}}, "measured": ["Measured: refractive index 1.667 (clinohedrite, at 589 nm, single value for biaxial crystal)."], "structure": {"cell": {"a": 5.111, "b": 15.859, "c": 5.413, "beta": 103.27}, "sites": [["Ca", "4a", 0, 0.0726, 0], ["Zn", "4a", 0.1545, 0.2495, 0.3603], ["H", "4a", 0.2994, 0.0826, 0.5793], ["H", "4a", 0.4717, 0.0125, 0.7533], ["Si", "4a", 0.1647, 0.3619, 0.8788], ["O", "4a", 0.2563, 0.4547, 0.8063], ["O", "4a", 0.2809, 0.3405, 0.1774], ["O", "4a", 0.293, 0.0418, 0.7153], ["O", "4a", 0.2911, 0.2927, 0.7068], ["O", "4a", 0.3365, 0.1438, 0.3112]], "relaxed_in": "r²SCAN", "starting_structure": "a measured one from the Crystallography Open Database"}, "ground_state": {"method": "r²SCAN", "program": "dft", "energy_above_hull_meV_per_atom": 0, "magnetic_order": "none"}, "notes_on_the_results": {"notes": ["The electrons' response keeps r²SCAN's own gap, which is about 4.3 eV on its k-mesh, though a mesh can miss the band edges. The cell is clamped, as above its acoustic resonances, so the part that a piezoelectric strain adds is left out.", "The product n³r is largest for about the same light and field as r.", "The ratio of n³r to the clamped permittivity along the field is largest for about the same light and field as r."]}, "run_times": {"this_property": ["r²SCAN DFPT Raman tensors and χ⁽²⁾ with their ground state (20 atoms, 3×3×3 k-mesh, 100-point k-mesh for the density and further k-points of its own for the field's response): 47 s on 16 vCPUs (AMD EPYC).", "r²SCAN DFPT Γ-point phonons, permittivity and Born charges with their ground state (20 atoms, 48 k-points, further k-points of its own for the field's response): 39 s on 16 vCPUs (AMD EPYC).", "Together these used 23 vCPU-minutes."]}}